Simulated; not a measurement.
{"material": "amorphous Y₂O₃", "defect": "interstitial C", "method": "These results are calculated by density functional theory, in the hybrid HSE06 unless a key names another functional. The film is modelled by 6 periodic cells, with no surface, which were chosen from 12 for a low energy and a wide gap. First the learned potential PET-MAD-S 1.6 quenched them from the melt at about 600 K/ps, with springs to keep hot anions from pairing. r²SCAN then aged each by keeping whichever of over 100 local disturbances lowered it, and r²SCAN+rVV10 relaxed it to zero stress. Plain r²SCAN then relaxed its atoms once more. Each site is a random hollow of a cell. The film only relaxes about the defect, and isn't melted or annealed with it, so an impurity that was there during growth may be bonded otherwise. The search can move the defect by a bond or more, and to another place at each charge. Our plane-wave PAW DFT code relaxed each charge at fixed volume and spin, first in r²SCAN (500 eV) from distorted starts and from the neighbouring charges' structures, and then in HSE06 (450 eV) from the best of those, at the k-point (¼, ¼, ¼), with Γ too for the band edges. Spin–orbit coupling and zero-point motion are left out. Charged cells have Kumagai and Oba's correction, and vertical levels that of Gake et al., both in our own code, with the film's dielectric constants from perturbation theory in r²SCAN, at Γ in one to three of its cells.", "known_error": "In our tests, mostly on vacancies, H and main-group guests in oxides and nitrides, a site's thermodynamic level in HSE06 moved by 0.05 eV in VASP at the same structures (root mean square), by 0.2 in a cell four times as large, and by 0.2 with 60% more starts, which moved a mean of six sites by 0.1. Most hardly moved, and a few by 1 eV or more. Those starts moved HSE06's vertical levels by 0.4 eV, and formation energies in both HSE06 and r²SCAN by 0.2, apart from two sites in Si₃N₄. Where we compared them, HSE06's gaps of such cells lay from about 1.5 eV under measured ones (SiO₂ and AlN) to about 1 over (Nb₂O₅), so whether a level near an edge is in a real film's gap isn't settled.", "check_against_measurements": "In HSE06, eleven vertical levels in amorphous oxides were 0.9 eV from measured absorption, photoemission and detrapping energies (root mean square), which misses our bar of 0.6, though an absorption also has the attraction that these leave out. The error in a change was 1.2 eV, against 2.1 for predicting none. HSE06's thermodynamic levels in two silicate glasses failed against redox potentials in melts: under 80% of pairs were in order, and changes were worse than predicting none. A melt compensates each charge and these cells don't, and the errors follow the defect's charge, by about 1 eV for each unit.", "definitions": "A level is the Fermi level at which two relaxed charges are equal in energy, whatever barrier lies between them. A vertical level keeps the atoms of its first charge, and has no attraction between electron and hole. Each method's edges are its own highest filled and lowest empty levels of the same cell with nothing added. They can be tail states, and they and the film's own traps can lie on the miscoordinated atoms that a fast quench leaves. U is the level at which a charge gains an electron less that at which it loses one. It is given only at sites where every carrier is on or beside the defect, and the spin on the C changes in both steps with no bond between anions made or broken, so its mean needn't be the difference of the mean levels. A carrier counts as spread if under about half of it lies in a sphere of 15 atoms' volume. So small a cell can't hold a shallow, hydrogen-like state. A state with no unpaired electron is spin-restricted. Each method has its own state of each charge, which is the lowest that it found, except that one with a spread carrier has to be 0.7 eV lower to count, and one with a carrier trapped elsewhere 0.5 eV. Charges that weren't tried can be lower, as the film itself can trap further carriers. A bond is any contact within 0.45 Å of the covalent radii's sum that no third atom bridges at over 80°. Formation energies have the Fermi level at the method's own valence edge, and exchange atoms with graphite. They leave out what the glass itself gained, where undoing the defect shows a gain. If the C held all the change, its formal valence would be the charge. An atom's spin or share is that in its Voronoi cell.", "charges_tried": ["+4", "+3", "+2", "+1", "0", "−1", "−2", "−3", "−4"], "site": "4 of 6", "place_angstrom": [0.37, 1.85, 11.15], "the_host_cells_atoms_by_number_of_bonds_in_r2scan": {"O": {"3": 7, "4": 48, "5": 8}, "Y": {"5": 6, "6": 29, "7": 7}}, "structure_before_relaxing_made_from_the_r2scan_host": {"lattice_angstrom": [[11.594, -0.158, -0.03], [-0.158, 11.712, -0.091], [-0.03, -0.091, 11.628]], "positions_angstrom": {"O1": [4.39, 6.68, 3.9], "O2": [10.88, 5.79, 2.07], "O3": [1.93, 5.05, 7.48], "O4": [9.68, 0.1, 11.37], "O5": [0.72, 8.98, 9.62], "O6": [5.37, 1.79, 9.56], "O7": [0.29, 10.9, 3.52], "O8": [0.18, 8.76, 1.19], "O9": [7.73, 2.77, 11.01], "O10": [10.01, 2.57, 5.03], "O11": [1.14, 5.57, 4.32], "O12": [6.66, 1.87, 1.87], "O13": [0.48, 2.6, 2.66], "O14": [7.68, 0.02, 6.76], "O15": [8.54, 6.79, 9.41], "O16": [3.58, 3.66, 2.06], "O17": [2.38, 5.71, 10.26], "O18": [1.54, 11.53, 9.18], "O19": [6.56, 8.72, 9.88], "O20": [8.72, 8.84, 0.97], "O21": [1.76, 1.7, 5.58], "O22": [1.97, 10.77, 6.44], "O23": [4.76, 10.24, 6.23], "O24": [10.82, 11.15, 5.95], "O25": [6.28, 10.77, 0.53], "O26": [9.21, 3.2, 2.23], "O27": [9.63, 9.56, 9.36], "O28": [0.84, 0.33, 0.73], "O29": [6.23, 0.5, 4.26], "O30": [7.48, 0.05, 9.66], "O31": [5.68, 4.64, 11.5], "O32": [7.42, 6.74, 3.65], "O33": [5.56, 7.8, 0.81], "O34": [5.82, 6.02, 9.13], "O35": [4.19, 10.88, 9.27], "O36": [10.77, 8.25, 3.87], "O37": [3.43, 8.11, 9.63], "O38": [5.31, 9.52, 3.33], "O39": [3.22, 0.29, 3.03], "O40": [2.27, 8.83, 3.68], "O41": [8.28, 9.53, 3.79], "O42": [7.39, 3.72, 4.83], "O43": [11.19, 6.35, 10.61], "O44": [7.76, 6.03, 6.47], "O45": [10.81, 8.04, 6.69], "O46": [4.17, 4.03, 8.59], "O47": [10.67, 3.0, 10.52], "O48": [2.32, 2.97, 11.19], "O49": [10.62, 0.36, 8.65], "O50": [9.75, 0.49, 2.88], "O51": [7.94, 8.93, 6.53], "O52": [10.19, 5.5, 5.2], "O53": [8.29, 3.45, 8.44], "O54": [8.42, 5.64, 0.22], "O55": [2.51, 6.45, 1.53], "O56": [10.79, 5.18, 8.13], "O57": [5.07, 7.06, 6.66], "O58": [4.27, 4.22, 5.29], "O59": [1.73, 2.42, 8.47], "O60": [4.15, 0.89, 0.37], "O61": [2.11, 7.94, 6.68], "O62": [3.02, 9.3, 0.65], "O63": [4.23, 1.31, 7.05], "Y64": [3.68, 6.21, 8.37], "Y65": [5.33, 0.02, 2.38], "Y66": [9.11, 1.6, 9.6], "Y67": [3.55, 0.23, 5.35], "Y68": [3.92, 8.02, 2.21], "Y69": [0.77, 7.26, 2.89], "Y70": [1.0, 4.16, 9.49], "Y71": [9.22, 10.59, 7.34], "Y72": [4.72, 9.48, 10.86], "Y73": [3.13, 3.23, 6.86], "Y74": [3.54, 4.79, 0.21], "Y75": [6.14, 3.82, 9.36], "Y76": [6.92, 7.51, 7.88], "Y77": [3.85, 8.34, 5.41], "Y78": [7.03, 8.42, 2.4], "Y79": [6.1, 5.54, 5.08], "Y80": [0.47, 6.19, 6.41], "Y81": [2.49, 9.68, 8.36], "Y82": [11.37, 10.82, 10.29], "Y83": [10.52, 1.73, 1.11], "Y84": [9.99, 10.01, 2.58], "Y85": [6.73, 6.69, 10.93], "Y86": [9.45, 4.77, 9.9], "Y87": [1.67, 7.62, 11.09], "Y88": [0.85, 0.73, 7.45], "Y89": [3.23, 1.34, 9.87], "Y90": [10.04, 7.06, 0.66], "Y91": [11.47, 1.03, 4.34], "Y92": [8.06, 10.09, 10.83], "Y93": [10.78, 4.19, 3.5], "Y94": [8.01, 1.88, 3.8], "Y95": [0.48, 9.55, 5.36], "Y96": [1.67, 10.49, 1.93], "Y97": [2.44, 1.93, 1.51], "Y98": [6.29, 1.05, 11.37], "Y99": [8.94, 4.13, 6.38], "Y100": [6.71, 10.37, 5.14], "Y101": [7.39, 3.91, 1.21], "Y102": [3.11, 4.91, 3.69], "Y103": [10.52, 7.62, 8.84], "Y104": [9.03, 7.47, 5.1], "Y105": [5.82, 0.15, 8.03], "C106": [0.37, 1.85, 11.15]}}, "gap_in_hse06_ev": 5.15, "gap_in_r2scan_ev": 4.18, "levels": [{"charges": "+4/+3", "above_valence_edge_in_hse06_ev": 4.03, "below_conduction_edge_in_hse06_ev": 1.12, "above_valence_edge_in_r2scan_ev": 2.89}, {"charges": "+3/+2", "above_valence_edge_in_hse06_ev": 1.12, "below_conduction_edge_in_hse06_ev": 4.03, "above_valence_edge_in_r2scan_ev": 0.44}, {"charges": "+2/+1", "above_valence_edge_in_hse06_ev": 4.23, "below_conduction_edge_in_hse06_ev": 0.92, "above_valence_edge_in_r2scan_ev": 3.34}, {"charges": "+1/0", "above_valence_edge_in_hse06_ev": 3.59, "below_conduction_edge_in_hse06_ev": 1.56, "above_valence_edge_in_r2scan_ev": 3.01, "notes_on_hse06": ["Here neither charge is the lowest anywhere in the gap."]}, {"charges": "0/−1", "above_valence_edge_in_hse06_ev": 3.51, "below_conduction_edge_in_hse06_ev": 1.64, "above_valence_edge_in_r2scan_ev": 2.76, "notes_on_hse06": ["Here neither charge is the lowest anywhere in the gap."]}, {"charges": "−1/−2", "above_valence_edge_in_hse06_ev": 3.68, "below_conduction_edge_in_hse06_ev": 1.48, "above_valence_edge_in_r2scan_ev": 2.97}, {"charges": "−2/−3", "above_valence_edge_in_hse06_ev": 4.13, "below_conduction_edge_in_hse06_ev": 1.02, "above_valence_edge_in_r2scan_ev": 3.12}, {"charges": "−3/−4", "above_valence_edge_in_hse06_ev": 3.62, "below_conduction_edge_in_hse06_ev": 1.53, "above_valence_edge_in_r2scan_ev": 2.91}, {"charges": "+4/+2", "above_valence_edge_in_hse06_ev": 2.58, "below_conduction_edge_in_hse06_ev": 2.57, "above_valence_edge_in_r2scan_ev": 1.67}, {"charges": "+2/0", "above_valence_edge_in_hse06_ev": 3.91, "below_conduction_edge_in_hse06_ev": 1.24, "above_valence_edge_in_r2scan_ev": 3.17}, {"charges": "+1/−1", "above_valence_edge_in_hse06_ev": 3.55, "below_conduction_edge_in_hse06_ev": 1.6, "above_valence_edge_in_r2scan_ev": 2.88, "notes_on_hse06": ["Here neither charge is the lowest anywhere in the gap."]}, {"charges": "−2/−4", "above_valence_edge_in_hse06_ev": 3.88, "below_conduction_edge_in_hse06_ev": 1.27, "above_valence_edge_in_r2scan_ev": 3.01}, {"charges": "+2/−2", "above_valence_edge_in_hse06_ev": 3.75, "below_conduction_edge_in_hse06_ev": 1.4, "above_valence_edge_in_r2scan_ev": 3.02}], "vertical_levels": [{"from_charge": "+3", "to_charge": "+2", "above_valence_edge_in_hse06_ev": 2.94, "below_conduction_edge_in_hse06_ev": 2.21}, {"from_charge": "+2", "to_charge": "+3", "above_valence_edge_in_hse06_ev": -0.34, "below_conduction_edge_in_hse06_ev": 5.49, "notes_on_hse06": ["Here it lies within the valence band."]}, {"from_charge": "+2", "to_charge": "+1", "above_valence_edge_in_hse06_ev": 5.38, "below_conduction_edge_in_hse06_ev": -0.23, "notes_on_hse06": ["Here it lies within the conduction band."]}, {"from_charge": "+1", "to_charge": "+2", "above_valence_edge_in_hse06_ev": 2.78, "below_conduction_edge_in_hse06_ev": 2.37}, {"from_charge": "+1", "to_charge": "0", "above_valence_edge_in_hse06_ev": 5.64, "below_conduction_edge_in_hse06_ev": -0.49, "notes_on_hse06": ["Here it lies within the conduction band."]}, {"from_charge": "0", "to_charge": "+1", "above_valence_edge_in_hse06_ev": 1.82, "below_conduction_edge_in_hse06_ev": 3.33}, {"from_charge": "0", "to_charge": "−1", "above_valence_edge_in_hse06_ev": 5.0, "below_conduction_edge_in_hse06_ev": 0.15}, {"from_charge": "−1", "to_charge": "0", "above_valence_edge_in_hse06_ev": 2.04, "below_conduction_edge_in_hse06_ev": 3.11}, {"from_charge": "−1", "to_charge": "−2", "above_valence_edge_in_hse06_ev": 4.94, "below_conduction_edge_in_hse06_ev": 0.21}, {"from_charge": "−2", "to_charge": "−1", "above_valence_edge_in_hse06_ev": 2.44, "below_conduction_edge_in_hse06_ev": 2.71}, {"from_charge": "−3", "to_charge": "−2", "above_valence_edge_in_hse06_ev": 2.03, "below_conduction_edge_in_hse06_ev": 3.12}, {"from_charge": "−3", "to_charge": "−4", "above_valence_edge_in_hse06_ev": 4.48, "below_conduction_edge_in_hse06_ev": 0.67}, {"from_charge": "−4", "to_charge": "−3", "above_valence_edge_in_hse06_ev": 2.73, "below_conduction_edge_in_hse06_ev": 2.42}], "u_by_charge_in_hse06_ev": {"+3": -2.91, "+2": 3.11, "+1": -0.65, "0": -0.08, "−1": 0.16, "−2": 0.46, "−3": -0.51}, "states_in_hse06": [{"charge": "+4", "unpaired_electrons": 0, "lowest_of_the_charges_tried_at_fermi_levels": "below 2.58 eV", "formation_energy_in_r2scan_ev": -5.58, "correction_included_in_hse06_ev": 1.38, "bonds_of_the_added_C": "O at 1.27, O at 1.28, O at 1.29 Å", "unpaired_electrons_tried_in_either_method": [0], "starts": {"HSE06": 1, "r²SCAN": 14}, "largest_force_ev_per_angstrom": 0.012, "relaxed_positions_of_atoms_that_moved_over_0.15_angstrom": {"O2": [10.72, 5.85, 2.13], "O3": [1.98, 5.21, 7.43], "O4": [9.44, 0.12, 11.44], "O6": [6.01, 1.79, 9.31], "O8": [0.27, 8.6, 1.19], "O9": [8.16, 2.9, 11.41], "O10": [10.01, 2.67, 5.28], "O12": [6.72, 1.76, 1.78], "O13": [-0.39, 2.8, 1.22], "O14": [7.78, 0.2, 6.35], "O16": [3.02, 3.52, 2.17], "O17": [2.49, 5.62, 10.28], "O19": [6.5, 8.54, 9.88], "O21": [1.65, 1.73, 5.49], "O25": [6.12, 10.89, 0.25], "O26": [8.78, 3.3, 2.91], "O28": [1.04, 0.07, 0.63], "O29": [5.96, 0.48, 4.33], "O30": [7.78, -0.34, 9.09], "O31": [5.61, 4.47, 11.98], "O32": [7.2, 6.12, 3.31], "O34": [5.92, 5.63, 8.96], "O38": [5.54, 9.46, 3.15], "O39": [3.37, 0.22, 2.61], "O41": [8.27, 9.12, 3.85], "O42": [7.1, 3.52, 5.95], "O46": [4.06, 3.75, 8.48], "O47": [10.83, 3.12, 10.66], "O48": [1.25, 3.33, 11.52], "O49": [10.56, 0.48, 8.75], "O50": [9.36, 0.36, 3.29], "O51": [7.85, 9.03, 6.61], "O53": [8.42, 3.45, 8.6], "O54": [8.3, 5.86, 0.38], "O55": [2.61, 6.35, 1.64], "O59": [1.62, 2.56, 8.42], "O60": [3.78, 2.23, -0.25], "O61": [1.99, 8.08, 6.54], "Y64": [3.78, 6.09, 8.44], "Y65": [5.53, -0.09, 2.29], "Y66": [8.85, 1.48, 9.69], "Y70": [0.91, 4.46, 9.26], "Y71": [9.12, 10.66, 7.48], "Y73": [2.88, 3.29, 6.67], "Y74": [3.4, 4.6, 0.33], "Y75": [6.15, 3.56, 8.04], "Y78": [7.11, 8.09, 2.32], "Y80": [0.51, 6.33, 6.34], "Y83": [8.96, 1.6, 1.45], "Y84": [9.92, 9.95, 2.72], "Y85": [6.55, 6.47, 10.84], "Y86": [9.25, 4.74, 10.14], "Y89": [3.45, 1.47, 9.29], "Y91": [11.2, 0.89, 4.57], "Y93": [10.62, 4.29, 3.61], "Y94": [7.79, 1.81, 4.72], "Y97": [2.34, 1.7, 1.3], "Y98": [5.98, 2.31, 11.46], "Y99": [9.15, 4.32, 6.66], "Y100": [6.73, 10.28, 5.0], "Y101": [7.41, 4.53, 1.81], "Y104": [9.15, 7.59, 5.27], "Y105": [5.94, -0.03, 7.93], "C106": [0.0, 3.11, 11.72]}}, {"charge": "+3", "unpaired_electrons": 1, "carriers": "on or beside the defect", "formation_energy_in_r2scan_ev": -2.69, "correction_included_in_hse06_ev": 0.79, "bonds_of_the_added_C": "O at 1.22, O at 1.24, Y at 3.02 Å", "atoms_with_most_spin": [{"atom": "C106", "spin": 0.59}, {"atom": "O47", "spin": 0.15, "from_the_added_atom_angstrom": 1.2, "bonds": "C at 1.24, Y at 2.39, Y at 2.49, Y at 2.60 Å"}, {"atom": "O48", "spin": 0.14, "from_the_added_atom_angstrom": 1.2, "bonds": "C at 1.22, Y at 2.48, Y at 2.70, Y at 2.71 Å"}], "unpaired_electrons_tried_in_either_method": [1], "starts": {"HSE06": 1, "r²SCAN": 21}, "largest_force_ev_per_angstrom": 0.029, "relaxed_positions_of_atoms_that_moved_over_0.15_angstrom": {"O1": [4.5, 6.81, 3.93], "O3": [1.99, 5.23, 7.4], "O4": [9.54, 0.05, 11.47], "O6": [6.06, 1.78, 9.31], "O8": [0.24, 8.61, 1.18], "O9": [8.24, 2.67, 11.55], "O10": [9.96, 2.62, 5.33], "O12": [6.47, 2.01, 2.04], "O13": [-0.03, 2.37, 2.63], "O14": [7.76, 0.18, 6.34], "O16": [3.08, 3.61, 2.1], "O17": [2.5, 5.6, 10.28], "O25": [6.01, 11.29, 0.16], "O26": [8.86, 3.22, 2.89], "O28": [1.02, 0.13, 0.64], "O29": [5.9, 0.47, 4.41], "O30": [7.77, -0.35, 9.11], "O31": [5.68, 4.41, 11.83], "O32": [7.15, 5.94, 3.23], "O34": [5.93, 5.69, 8.97], "O38": [5.56, 9.53, 3.09], "O39": [3.25, 0.28, 2.78], "O41": [8.24, 9.0, 3.89], "O42": [7.08, 3.51, 5.94], "O43": [11.2, 6.2, 10.57], "O46": [4.06, 3.8, 8.48], "O47": [10.82, 3.02, 10.31], "O48": [1.1, 3.23, 11.54], "O49": [10.54, 0.49, 8.76], "O50": [9.25, 0.27, 3.28], "O51": [7.88, 9.03, 6.63], "O53": [8.41, 3.46, 8.62], "O54": [8.34, 5.74, 0.31], "O59": [1.62, 2.59, 8.43], "O60": [3.76, 2.23, -0.24], "O61": [2.0, 8.09, 6.57], "Y64": [3.8, 6.12, 8.43], "Y66": [8.81, 1.48, 9.72], "Y70": [0.95, 4.53, 9.17], "Y71": [9.12, 10.7, 7.46], "Y73": [2.92, 3.29, 6.66], "Y74": [3.56, 4.46, 0.2], "Y75": [6.16, 3.58, 8.09], "Y78": [7.07, 7.97, 2.38], "Y80": [0.52, 6.35, 6.3], "Y83": [9.53, 1.6, 1.53], "Y84": [9.86, 9.89, 2.75], "Y85": [6.57, 6.47, 10.88], "Y86": [9.28, 4.83, 10.04], "Y89": [3.41, 1.45, 9.33], "Y91": [11.23, 0.97, 4.46], "Y94": [7.75, 1.82, 4.62], "Y97": [2.01, 1.82, 1.67], "Y98": [5.99, 1.94, 11.53], "Y99": [9.15, 4.27, 6.61], "Y100": [6.74, 10.27, 4.99], "Y101": [7.4, 4.27, 1.73], "Y102": [3.16, 5.06, 3.58], "Y104": [9.17, 7.54, 5.32], "Y105": [5.95, 0.0, 7.9], "C106": [-0.06, 2.91, 11.33]}}, {"charge": "+2", "unpaired_electrons": 0, "carriers": "on or beside the defect", "lowest_of_the_charges_tried_at_fermi_levels": "above 2.58 eV and below 3.75 eV", "formation_energy_in_r2scan_ev": -2.24, "correction_included_in_hse06_ev": 0.32, "bonds_of_the_added_C": "O at 1.28, O at 1.32, Y at 2.64 Å", "unpaired_electrons_tried_in_either_method": [0, 2], "starts": {"HSE06": 1, "r²SCAN": 32}, "largest_force_ev_per_angstrom": 0.024, "relaxed_positions_of_atoms_that_moved_over_0.15_angstrom": {"O1": [4.5, 6.81, 3.91], "O3": [1.98, 5.2, 7.4], "O4": [9.55, 0.03, 11.45], "O6": [5.96, 1.78, 9.27], "O8": [0.23, 8.62, 1.19], "O9": [8.22, 2.65, 11.53], "O10": [9.94, 2.62, 5.32], "O12": [6.37, 2.07, 2.01], "O13": [0.05, 2.4, 2.73], "O14": [7.77, 0.17, 6.31], "O16": [3.08, 3.61, 2.06], "O17": [2.49, 5.6, 10.27], "O25": [5.99, 11.31, 0.14], "O26": [8.88, 3.19, 2.84], "O28": [0.95, 0.09, 0.67], "O29": [5.92, 0.47, 4.37], "O30": [7.79, -0.3, 9.1], "O31": [5.67, 4.43, 11.79], "O32": [7.14, 5.92, 3.21], "O34": [5.91, 5.69, 8.95], "O35": [4.21, 10.94, 9.12], "O38": [5.56, 9.53, 3.07], "O39": [3.23, 0.3, 2.76], "O41": [8.24, 9.0, 3.87], "O42": [7.08, 3.5, 5.91], "O46": [4.05, 3.81, 8.46], "O47": [10.8, 3.07, 10.24], "O48": [1.02, 3.2, 11.45], "O50": [9.33, 0.29, 3.25], "O53": [8.38, 3.46, 8.61], "O54": [8.34, 5.73, 0.3], "O59": [1.64, 2.55, 8.39], "O60": [3.77, 2.22, -0.27], "O61": [2.01, 8.07, 6.58], "Y66": [8.92, 1.51, 9.72], "Y70": [0.93, 4.45, 9.21], "Y71": [9.12, 10.7, 7.45], "Y73": [2.91, 3.29, 6.64], "Y74": [3.55, 4.42, 0.15], "Y75": [6.15, 3.57, 8.07], "Y78": [7.07, 7.96, 2.36], "Y80": [0.51, 6.33, 6.32], "Y83": [9.73, 1.66, 1.43], "Y84": [9.87, 9.9, 2.72], "Y85": [6.57, 6.45, 10.86], "Y86": [9.3, 4.8, 10.05], "Y89": [3.44, 1.45, 9.3], "Y91": [11.24, 0.96, 4.46], "Y94": [7.8, 1.83, 4.57], "Y97": [1.93, 1.88, 1.57], "Y98": [6.01, 1.9, 11.49], "Y99": [9.14, 4.27, 6.61], "Y100": [6.73, 10.27, 4.96], "Y101": [7.38, 4.23, 1.7], "Y102": [3.15, 5.06, 3.55], "Y104": [9.18, 7.55, 5.31], "Y105": [5.96, 0.0, 7.88], "C106": [-0.21, 2.86, 11.4]}}, {"charge": "+1", "unpaired_electrons": 1, "carriers": "on or beside the defect", "formation_energy_in_r2scan_ev": 1.09, "correction_included_in_hse06_ev": 0.05, "bonds_of_the_added_C": "O at 1.37, O at 1.40, Y at 2.53 Å", "atoms_with_most_spin": [{"atom": "C106", "spin": 0.56}, {"atom": "O48", "spin": 0.11, "from_the_added_atom_angstrom": 1.4, "bonds": "C at 1.37, Y at 2.30, Y at 2.44, Y at 2.60 Å"}], "unpaired_electrons_tried_in_either_method": [1], "starts": {"HSE06": 1, "r²SCAN": 29}, "largest_force_ev_per_angstrom": 0.004, "relaxed_positions_of_atoms_that_moved_over_0.15_angstrom": {"O2": [10.74, 5.86, 2.18], "O3": [2.0, 5.18, 7.39], "O4": [9.54, 0.05, 11.44], "O6": [5.95, 1.76, 9.25], "O8": [0.25, 8.61, 1.19], "O9": [8.23, 2.74, 11.49], "O10": [9.96, 2.62, 5.36], "O12": [6.35, 2.1, 1.97], "O13": [0.04, 2.43, 2.74], "O14": [7.8, 0.15, 6.32], "O15": [8.52, 6.6, 9.46], "O16": [3.06, 3.57, 2.06], "O17": [2.5, 5.62, 10.24], "O23": [4.84, 10.2, 6.08], "O25": [5.99, 11.3, 0.13], "O26": [8.85, 3.21, 2.87], "O27": [9.64, 9.46, 9.51], "O28": [0.95, 0.04, 0.66], "O29": [5.98, 0.47, 4.34], "O30": [7.81, -0.31, 9.09], "O31": [5.65, 4.41, 11.78], "O32": [7.12, 5.93, 3.26], "O34": [5.9, 5.69, 8.95], "O35": [4.22, 10.91, 9.1], "O36": [10.88, 8.26, 3.98], "O38": [5.58, 9.49, 3.07], "O39": [3.27, 0.26, 2.8], "O41": [8.26, 9.0, 3.86], "O42": [7.11, 3.5, 5.95], "O46": [4.08, 3.8, 8.44], "O47": [10.82, 2.99, 10.15], "O48": [1.05, 3.39, 11.46], "O50": [9.36, 0.31, 3.26], "O53": [8.4, 3.46, 8.66], "O54": [8.29, 5.79, 0.44], "O59": [1.67, 2.53, 8.38], "O60": [3.76, 2.22, -0.31], "O61": [2.02, 8.06, 6.59], "Y66": [8.98, 1.49, 9.7], "Y70": [0.91, 4.41, 9.24], "Y71": [9.13, 10.64, 7.46], "Y73": [2.93, 3.28, 6.63], "Y74": [3.48, 4.42, 0.15], "Y75": [6.18, 3.57, 8.08], "Y78": [7.1, 7.95, 2.35], "Y80": [0.53, 6.32, 6.33], "Y83": [9.76, 1.75, 1.38], "Y84": [9.89, 9.94, 2.73], "Y85": [6.57, 6.42, 10.86], "Y86": [9.3, 4.65, 10.28], "Y89": [3.45, 1.43, 9.28], "Y91": [11.27, 0.98, 4.45], "Y94": [7.85, 1.82, 4.61], "Y97": [1.78, 1.95, 1.41], "Y98": [5.99, 1.97, 11.47], "Y99": [9.17, 4.29, 6.68], "Y100": [6.75, 10.26, 4.95], "Y101": [7.33, 4.24, 1.76], "Y102": [3.14, 5.02, 3.54], "Y104": [9.19, 7.54, 5.31], "Y105": [5.97, -0.01, 7.86], "C106": [-0.27, 3.0, 11.47]}}, {"charge": "0", "unpaired_electrons": 0, "carriers": "on or beside the defect", "formation_energy_in_r2scan_ev": 4.1, "bonds_of_the_added_C": "O at 1.27, Y at 2.34, Y at 2.54, Y at 2.57 Å", "other_minima": [{"uncorrected_energy_over_this_in_hse06_ev": 0.02, "unpaired_electrons": 2}, {"uncorrected_energy_over_this_in_hse06_ev": 0.37, "unpaired_electrons": 2}, {"uncorrected_energy_over_this_in_hse06_ev": 0.57, "unpaired_electrons": 0}], "unpaired_electrons_tried_in_either_method": [0, 2], "starts": {"HSE06": 4, "r²SCAN": 37}, "largest_force_ev_per_angstrom": 0.019, "relaxed_positions_of_atoms_that_moved_over_0.15_angstrom": {"O4": [9.89, -0.72, 12.08], "O9": [7.72, 2.66, 10.82], "O14": [7.75, 0.04, 6.99], "O20": [8.52, 8.47, 0.9], "O30": [7.44, -0.08, 9.8], "O47": [11.03, 3.32, 11.09], "O50": [9.68, 0.45, 3.05], "O53": [8.13, 3.51, 8.27], "O54": [8.52, 5.47, 0.07], "Y66": [8.74, 1.52, 9.08], "Y70": [1.17, 4.31, 9.43], "Y71": [9.29, 10.44, 7.34], "Y83": [10.53, 1.45, 1.22], "Y86": [9.48, 4.69, 9.75], "Y92": [8.05, 9.95, 10.92], "Y101": [7.51, 3.79, 1.06], "C106": [-1.24, 2.58, 10.54]}}, {"charge": "−1", "unpaired_electrons": 1, "carriers": "on or beside the defect", "formation_energy_in_r2scan_ev": 6.86, "correction_included_in_hse06_ev": 0.03, "bonds_of_the_added_C": "O at 1.39, Y at 2.39, Y at 2.54 Å", "atoms_with_most_spin": [{"atom": "C106", "spin": 0.64}, {"atom": "O28", "spin": 0.16, "from_the_added_atom_angstrom": 1.4, "bonds": "C at 1.39, Y at 2.21, Y at 2.26, Y at 2.42 Å"}], "other_minima": [{"uncorrected_energy_over_this_in_hse06_ev": 0.07, "unpaired_electrons": 1}], "unpaired_electrons_tried_in_either_method": [1, 3], "starts": {"HSE06": 2, "r²SCAN": 32}, "largest_force_ev_per_angstrom": 0.03, "relaxed_positions_of_atoms_that_moved_over_0.15_angstrom": {"O4": [9.56, 0.24, 11.28], "O6": [5.23, 1.81, 9.57], "O8": [0.34, 8.41, 1.21], "O28": [0.1, -0.77, 0.91], "O29": [6.39, 0.47, 4.17], "O46": [4.27, 4.11, 8.42], "O55": [2.61, 6.37, 1.64], "O63": [4.32, 1.33, 6.88], "Y82": [11.25, 10.85, 10.18], "Y89": [3.12, 1.23, 10.03], "C106": [0.82, 0.29, 12.37]}}, {"charge": "−2", "unpaired_electrons": 0, "carriers": "on or beside the defect", "lowest_of_the_charges_tried_at_fermi_levels": "above 3.75 eV and below 3.88 eV", "formation_energy_in_r2scan_ev": 9.83, "correction_included_in_hse06_ev": 0.21, "bonds_of_the_added_C": "O at 1.53, Y at 2.33, Y at 2.36, Y at 2.39, Y at 2.40 Å", "unpaired_electrons_tried_in_either_method": [0, 2], "starts": {"HSE06": 3, "r²SCAN": 32}, "largest_force_ev_per_angstrom": 0.013, "relaxed_positions_of_atoms_that_moved_over_0.15_angstrom": {"O4": [9.48, 0.26, 11.27], "O6": [5.18, 1.8, 9.57], "O8": [0.32, 8.47, 1.18], "O13": [0.48, 2.61, 2.81], "O28": [-0.12, -0.59, 0.99], "O29": [6.36, 0.47, 4.17], "O46": [4.31, 4.13, 8.35], "O47": [10.68, 3.08, 10.3], "O56": [10.69, 5.26, 8.03], "O59": [1.87, 2.31, 8.54], "O61": [2.21, 7.8, 6.82], "O63": [4.37, 1.32, 6.79], "Y70": [1.08, 4.05, 9.55], "Y83": [10.54, 1.51, 1.2], "Y89": [3.07, 1.12, 10.13], "C106": [0.89, 0.37, 12.24]}}, {"charge": "−3", "unpaired_electrons": 1, "carriers": "on or beside the defect", "formation_energy_in_r2scan_ev": 12.95, "correction_included_in_hse06_ev": 0.46, "bonds_of_the_added_C": "Y at 2.24, Y at 2.43, Y at 2.47, Y at 2.53, Y at 2.86 Å", "atoms_with_most_spin": [{"atom": "C106", "spin": 0.76}], "unpaired_electrons_tried_in_either_method": [1], "starts": {"HSE06": 1, "r²SCAN": 21}, "largest_force_ev_per_angstrom": 0.045, "relaxed_positions_of_atoms_that_moved_over_0.15_angstrom": {"O1": [4.54, 6.77, 3.83], "O3": [1.93, 4.87, 7.53], "O4": [9.58, 0.28, 11.33], "O5": [0.64, 8.86, 9.57], "O6": [5.21, 1.83, 9.59], "O8": [1.3, 8.57, 1.24], "O16": [3.79, 3.77, 2.12], "O18": [1.42, 11.38, 9.19], "O20": [7.94, 8.26, 0.78], "O22": [1.9, 10.64, 6.48], "O27": [9.51, 9.55, 9.21], "O28": [-1.22, -2.05, 0.6], "O29": [6.39, 0.37, 4.07], "O32": [7.48, 6.52, 3.7], "O33": [5.21, 7.65, 0.8], "O36": [10.68, 8.32, 3.71], "O37": [3.35, 8.14, 9.84], "O38": [5.15, 9.43, 3.52], "O39": [3.2, 0.4, 3.13], "O40": [2.17, 8.67, 4.02], "O41": [8.1, 9.38, 3.66], "O45": [10.94, 7.96, 6.59], "O46": [4.49, 4.17, 8.14], "O48": [2.4, 3.06, 11.28], "O55": [2.55, 6.27, 1.69], "O59": [1.93, 2.26, 8.57], "O60": [4.28, 1.07, 0.54], "O61": [2.37, 7.69, 6.98], "O62": [3.67, 10.03, 1.14], "O63": [4.41, 1.29, 6.78], "Y65": [5.22, -0.13, 2.29], "Y68": [3.63, 8.15, 2.22], "Y70": [1.12, 3.99, 9.54], "Y74": [3.65, 4.88, 0.29], "Y78": [6.71, 8.11, 2.56], "Y82": [11.21, 10.7, 10.37], "Y84": [9.85, 10.13, 2.56], "Y87": [1.53, 7.44, 10.97], "Y89": [3.07, 1.09, 10.23], "Y90": [9.87, 7.2, 0.67], "Y96": [1.67, 10.68, 1.78], "Y97": [2.56, 2.09, 1.69], "Y102": [3.16, 5.07, 3.64], "C106": [1.01, 0.46, 12.12]}}, {"charge": "−4", "unpaired_electrons": 0, "carriers": "on or beside the defect", "lowest_of_the_charges_tried_at_fermi_levels": "above 3.88 eV", "formation_energy_in_r2scan_ev": 15.86, "correction_included_in_hse06_ev": 1.0, "bonds_of_the_added_C": "Y at 2.26, Y at 2.36, Y at 2.40, Y at 2.43, Y at 2.67 Å", "unpaired_electrons_tried_in_either_method": [0], "starts": {"HSE06": 1, "r²SCAN": 35}, "largest_force_ev_per_angstrom": 0.032, "relaxed_positions_of_atoms_that_moved_over_0.15_angstrom": {"O1": [4.54, 6.76, 3.84], "O3": [1.91, 4.86, 7.55], "O4": [9.59, 0.27, 11.33], "O5": [0.65, 8.84, 9.56], "O6": [5.22, 1.84, 9.58], "O8": [1.28, 8.57, 1.25], "O13": [0.55, 2.73, 2.77], "O14": [7.53, -0.01, 6.77], "O16": [3.8, 3.77, 2.13], "O18": [1.4, 11.34, 9.13], "O20": [7.92, 8.24, 0.79], "O22": [1.9, 10.63, 6.47], "O27": [9.51, 9.57, 9.2], "O28": [-1.25, -2.07, 0.6], "O29": [6.42, 0.36, 4.06], "O32": [7.47, 6.52, 3.71], "O33": [5.19, 7.63, 0.81], "O36": [10.67, 8.32, 3.71], "O37": [3.36, 8.14, 9.84], "O38": [5.14, 9.42, 3.54], "O39": [3.22, 0.4, 3.15], "O40": [2.16, 8.64, 4.05], "O41": [8.1, 9.38, 3.66], "O45": [10.94, 7.95, 6.59], "O46": [4.5, 4.18, 8.14], "O48": [2.44, 3.11, 11.28], "O55": [2.54, 6.27, 1.71], "O59": [1.92, 2.25, 8.58], "O60": [4.28, 1.06, 0.55], "O61": [2.37, 7.68, 6.99], "O62": [3.69, 10.02, 1.15], "O63": [4.41, 1.3, 6.76], "Y65": [5.23, -0.12, 2.29], "Y67": [3.47, 0.11, 5.35], "Y68": [3.62, 8.16, 2.23], "Y70": [1.14, 3.97, 9.58], "Y71": [9.11, 10.7, 7.35], "Y74": [3.67, 4.9, 0.31], "Y78": [6.7, 8.11, 2.56], "Y82": [11.26, 10.74, 10.42], "Y83": [10.74, 1.72, 0.99], "Y84": [9.86, 10.13, 2.56], "Y87": [1.53, 7.45, 10.97], "Y89": [2.93, 1.04, 10.31], "Y90": [9.86, 7.2, 0.67], "Y96": [1.68, 10.7, 1.81], "Y97": [2.54, 2.08, 1.68], "Y102": [3.15, 5.06, 3.64], "C106": [1.04, 0.48, 12.1]}}]}